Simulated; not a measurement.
{"formula": "Mg4TeSe2S", "space_group": "P-4m2", "property": "pair of antisites", "of": {"defect": "Mg and Te on each other's sites", "ends_as": "another defect, in which an exchanged atom lies far from the site that it was given", "charge": 0}, "method": {"name": "r²SCAN+rVV10 supercell, relaxed in a fixed cell", "program": "dft", "known_error": "It wasn't checked against measurement; in our tests larger cells changed it by up to 0.52 eV, and may change it by more where the two atoms aren't neighbours or leave their sites."}, "notes": ["Two nearby atoms of unlike elements, from among Mg and Te, were exchanged in a supercell of 64 atoms that repeats every 12.0 Å, and all atoms were relaxed in the fixed cell.", "Only the neutral defect was calculated, though in a crystal with a gap a charged one may cost less.", "An element's sites are numbered in the order in which the structure lists them.", "The values leave out spin–orbit coupling.", "The remaining notes are on the crystal's structure and ground state.", "The gap in r²SCAN+rVV10 is typically 20 to 30% too narrow, by our tests."], "structure": {"cell": {"a": 4.259, "c": 11.794}, "sites": [["Mg", "2g", 0, 0.5, 0.1467], ["Mg", "2g", 0, 0.5, 0.6077], ["Te", "1a", 0, 0, 0], ["Se", "2f", 0.5, 0.5, 0.2702], ["S", "1d", 0, 0, 0.5]], "relaxed_in": "r²SCAN+rVV10", "starting_structure": "a calculated one, made by putting other elements into a structure from the Materials Project or the Crystallography Open Database and relaxing it with the learned potential PET-OMat"}, "values": {"energy_to_exchange_two_nearby_atoms_eV": 5.14}, "ground_state": {"method": "r²SCAN+rVV10", "program": "dft", "energy_above_hull_meV_per_atom": 48, "magnetic_order": "none"}, "notes_on_the_results": {"notes": ["The cheapest pair is Mg1–Te (2.74 Å), whose exchange takes 5.14 eV.", "The exchanged Mg ends 1.6 Å from the site that it was given, so the energy is that of what the swap turns into, and not of a plain pair of antisites. The distances that shorten by 0.4 Å or more, to under 3.6 Å, are 1 Mg–Te from 4.26 to 2.75 Å, 1 Mg–Te from 4.26 to 3.10 Å, 2 Mg–Te from 4.18 to 3.37 Å and 1 Mg–Mg from 4.26 to 3.42 Å. In all, 1 Te and 2 Mg move by 0.7 to 1.6 Å.", "The crystal's gap in r²SCAN+rVV10 is 2.55 eV, and the swap leaves 2.0 electrons in it, about 0.6 eV above the valence band.", "A learned potential (PET-OMat) finds that Mg1–Te (2.74 Å) goes back, so DFT started that pair from the undistorted crystal. Also relaxed: Mg1–Te (5.07 Å) from a pushed guess, 1.73 eV higher; Mg2–Te (5.09 Å) from a pushed guess, 1.93 eV higher; Mg1–Te (5.07 Å) from its first guess, 2.05 eV higher."]}, "run_times": {"this_property": ["The learned potential PET-OMat, relaxations of a supercell with an antisite pair, 2 runs (64 atoms): 53 s (2 defect positions) and 93 s (1 defect position) on 16 vCPUs (AMD EPYC).", "r²SCAN+rVV10 relaxation in a fixed cell, 6 runs (64 atoms, 9 k-points): from 25 s (5 steps) to 2.4 min (14 steps) on 16 vCPUs, summing to 11 min.", "r²SCAN+rVV10 single point, 10 runs (64 atoms): from 40 s to 2.5 min (both of those: 9 k-points, spin-polarised) on 16 vCPUs, summing to 16 min.", "r²SCAN+rVV10 single point, 2 runs (8 atoms): 12 s (72 k-points) and 15 s (128 k-points) on 4 vCPUs (Intel Xeon).", "Together these used 7.8 vCPU-hours.", "Its runs, timed or not, include those on the perfect crystal."]}}